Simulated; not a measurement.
{"formula": "Bi14O16(SeO4)5", "space_group": "C2", "property": "point defect", "of": {"defect": "interstitial H"}, "method": {"name": "HSE06 supercell at one k-point, with the atoms held where r²SCAN left them after a search in PBEsol, and corrected for its size", "program": "VASP 6.6.1, with our DFT code for the band gap and the permittivities, and pydefect 0.10.1 for the correction", "known_error": "This sort of defect wasn't checked systematically, but donors' levels deeper than 0.1 eV were 0.3 eV from measured ones on average, and anion vacancies' 0.5 eV."}, "notes": ["Charges from +1 to −1 were calculated, in a supercell of 110 atoms whose images lie 10.1 Å apart. There, at one mean-value k-point, away from Γ, VASP relaxed eleven defect structures with PBEsol, and then, with r²SCAN, the best at each charge that the defect held. A relaxation stops, often at its first step in the second functional, once it is predicted to gain under 4 meV more in the first or 8 meV in the second, and that gain is counted. One that runs out of steps may have up to 50 meV left. The size correction (after Kumagai and Oba) uses a static permittivity of 22 to 47 by axis.", "Only its likeliest places were calculated, so a lower one may have been missed. Only the nearest neighbours are listed, so longer bonds may be left out.", "In such a compound of Bi, HSE06's gap may be too wide as well as too narrow, and the levels' depths err with it.", "The remaining notes are on the crystal's structure and ground state.", "With spin–orbit coupling a gap in r²SCAN is usually too narrow, so it needn't be nearer the real one than the gap without."], "caution": "Some of these results are doubtful; see the notes after them.", "values": {"host_band_gap_eV": 3.86, "stable_charges": [1, -1], "transition_levels": [{"charges": "+1/-1", "above_valence_band_eV": 2.24, "below_conduction_band_eV": 1.61}]}, "structure": {"cell": {"a": 35.095, "b": 5.72, "c": 8.316, "beta": 101.44}, "sites": [["Bi", "4c", 0.0262, 0.0028, 0.3217], ["Bi", "4c", 0.0513, 0.499, 0.6129], ["Bi", "4c", 0.1021, 0.4945, 0.2621], ["Bi", "4c", 0.1314, 0.9895, 0.5538], ["Bi", "4c", 0.1788, 0.0031, 0.2172], ["Bi", "4c", 0.2107, 0.5707, 0.5323], ["Bi", "4c", 0.2441, 0, 0.8178], ["Se", "2a", 0, 0.4949, 0], ["Se", "4c", 0.0796, 0.0038, 0.938], ["Se", "4c", 0.1682, 0.5238, 0.893], ["O", "2b", 0, 0.2317, 0.5], ["O", "2b", 0, 0.7249, 0.5], ["O", "4c", 0.0132, 0.3366, 0.8538], ["O", "4c", 0.0356, 0.6575, 0.1016], ["O", "4c", 0.0443, 0.8658, 0.8116], ["O", "4c", 0.0669, 0.1319, 0.0991], ["O", "4c", 0.0732, 0.2731, 0.4307], ["O", "4c", 0.0778, 0.7592, 0.4444], ["O", "4c", 0.0967, 0.1939, 0.823], ["O", "4c", 0.1139, 0.8183, 0.0203], ["O", "4c", 0.1344, 0.5819, 0.7304], ["O", "4c", 0.1479, 0.2227, 0.3695], ["O", "4c", 0.1519, 0.7395, 0.3828], ["O", "4c", 0.1575, 0.4089, 0.0602], ["O", "4c", 0.1938, 0.7643, 0.9525], ["O", "4c", 0.1997, 0.9244, 0.6181], ["O", "4c", 0.1992, 0.3426, 0.8296], ["O", "4c", 0.2295, 0.7376, 0.3308], ["O", "4c", 0.232, 0.2197, 0.3066]], "relaxed_in": "r²SCAN", "starting_structure": "a guess, made by putting other elements into another crystal's structure, and relaxing or resizing it with learned potentials"}, "ground_state": {"method": "r²SCAN", "program": "our DFT code", "energy_above_hull_meV_per_atom": 0, "magnetic_order": "none"}, "notes_on_the_results": {"notes": ["VASP then ran HSE06 on four of the defect's structures and on the perfect cell, with the atoms held. Those are the states that were stable in r²SCAN or might become so, and the hybrid hasn't tested any other charge. The valence-band top is the perfect cell's highest level, moved by r²SCAN's step from its k-point to the true top, and the gap of 3.9 eV is HSE06's by our DFT code. These values leave out spin–orbit coupling, which narrows the ground state's gap by 0.38 eV.", "As the Fermi level rises through the gap, the defect's charge goes from +1 to −1. (+1/−1) lies 2.24 eV above the valence-band top and 1.61 eV below the conduction-band bottom. It takes more than one electron at once (negative U), and there the charge 0 lies 0.55 eV higher.", "Counting from the valence-band top, the study from r²SCAN's energies, in the same gap, has (+1/−1) at 2.11 eV.", "At a charge of +1, it has 1 O at 0.98 Å, and one O atom has moved 0.8 Å towards it. At a charge of −1, it has 1 O at 0.99 Å, and 3 O atoms have moved 0.9 Å off their sites.", "At a charge of −1, HSE06 leaves a force of 0.7 eV/Å, net of any in the perfect cell, on an atom, so that state might gain up to some tenths of an eV by relaxing.", "In r²SCAN the lowest state at a charge of −1 came from the proton's own structure, and lies 2.03 eV below the best from the other starting structures. From +1 to that state the H stays bonded to O, and one Se–O bond lengthens from 1.65 to 2.16 Å.", "The remaining notes are on the crystal's structure and ground state.", "The ground state's band edges weren't searched for again with spin–orbit coupling, so its gap with that may be too wide.", "Without spin–orbit coupling, a wide gap in r²SCAN of an oxide of Bi is typically within about 10% of the measured edge of absorption."]}, "run_times": {"this_property": ["Our DFT code, r²SCAN single point (55 atoms, 60 k-points): 39 s on 16 vCPUs (AMD EPYC).", "Our DFT code, HSE06 single point with band energies (55 atoms, 15 k-points, bands at 3 k-points): 7.6 min on 32 vCPUs (AMD EPYC).", "Our DFT code, r²SCAN single point with band energies (55 atoms, 25 k-points, bands at 4 k-points): 28 s on 16 vCPUs (AMD EPYC).", "Our DFT code, r²SCAN DFPT Γ-point phonons, permittivity and Born charges with their ground state (55 atoms, 15 k-points, further k-points of its own for the field's response): 10 min on 16 vCPUs (AMD EPYC).", "Our DFT code, r²SCAN DFPT Γ-point phonons with their ground state (55 atoms, 60 k-points): 51 min on 16 vCPUs (AMD EPYC).", "pydefect, finite-size charge corrections, 15 runs: 2 to 3 s each on 4 vCPUs, summing to 35 s.", "Its runs, timed or not, include those on the perfect crystal, and the semilocal search for the defect's structures."]}}